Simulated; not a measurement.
{"formula": "BaV6O11", "space_group": "Cmcm", "property": "the thermal expansion, the Grüneisen parameter, and the volume and bulk modulus when warm", "method": {"name": "quasi-harmonic phonons, starting from the crystal as relaxed in r²SCAN+U (U = 1 eV on V)", "program": "The DFT code; the learned potential PET-OMat", "settings": {"functional": "r2SCAN+U", "axes": false}, "run_in": "r²SCAN+U", "by_quantity": ["bulk modulus: r²SCAN+U, Reuss's bound at 300 K", "Grüneisen parameter: r²SCAN+U, quasi-harmonic to first order, at 300 K", "heat capacity: r²SCAN+U, quasi-harmonic to first order, at constant pressure, with the electrons' part, if any, at 300 K", "linear thermal expansion: r²SCAN+U, quasi-harmonic to first order, at 300 K; a mean over directions", "mean linear thermal expansion: r²SCAN+U, quasi-harmonic to first order; a mean over directions"], "in_general": "Phonons at a few wavevectors are calculated with the crystal pulled and pushed, after relaxing it in the chosen functional. Grüneisen's relation gives the expansion, at the volume of 0 K. Further anharmonicity and magnetic disorder are left out. For 50 simple crystals at 300 K, PBEsol and r²SCAN were typically 5–10% off measurement, and one time in ten a quarter off (Adachi, 2009; Corruccini and Gniewek, 1961; others). The DFT code gives the forces and stresses. Our own scripts take the compliance and the phonons by finite differences, and sum over the modes. Learned potentials, on structures that they relaxed, usually guide the choice of wavevectors and swelling.", "caveats": ["Learned potentials only chose its wavevectors and screened its stability.", "This first-order formula was chosen here over the full quasi-harmonic one because it matched measured expansions better, and this crystal may have been among those compared."]}, "values": {"mean_linear_thermal_expansion_at_300_K_by_r²SCAN+U_in_10⁻⁶/K": 6.9, "mean_linear_thermal_expansion_from_300_to_1000_K_by_r²SCAN+U_in_10⁻⁶/K": 8.1, "mean_Grüneisen_parameter_at_300_K_by_r²SCAN+U": 1.3, "thermal_pressure_coefficient_at_300_K_by_r²SCAN+U_in_MPa/K": 3.77, "Reuss_bulk_modulus_at_300_K_by_r²SCAN+U_in_GPa": "179.7 (and 187.1 at 0 K without vibrations)", "heat_capacity_at_constant_pressure_at_300_K_by_r²SCAN+U_in_J/(K·mol_of_atoms)": 19.4, "volume_at_300_K_with_vibrations_by_r²SCAN+U_in_Å³_per_atom": "11.01 (and 10.90 without them)", "mean_linear_thermal_expansion_at_300_K_in_the_full_quasi-harmonic_approximation_by_r²SCAN+U_in_10⁻⁶/K": 7.1, "share_of_the_positive_part_of_the_expansion_at_300_K_that_modes_with_a_negative_Grüneisen_parameter_cancel_by_r²SCAN+U_in_%": 2}, "structure": {"cell": {"a": 5.801, "b": 10.159, "c": 13.315}, "sites": [["Ba", "4c", 0, 0.1692, 0.25], ["V", "4a", 0, 0, 0], ["V", "4c", 0, 0.834, 0.25], ["V", "8d", 0.25, 0.25, 0], ["V", "8f", 0, 0.4965, 0.6469], ["O", "4c", 0, 0.6529, 0.25], ["O", "8f", 0, 0.1716, 0.5847], ["O", "8f", 0, 0.3262, 0.0765], ["O", "8g", 0.2212, 0.4279, 0.25], ["O", "16h", 0.2429, 0.0885, 0.0783]], "relaxed_in": "r²SCAN+U (U = 1 eV on V)", "starting_structure": "a calculated one from the Materials Project"}, "notes_on_the_results": {"notes": ["Thermal expansion, quasi-harmonic to first order, in the DFT code with r²SCAN+U. The phonons are frozen waves at one special wavevector, in a supercell of 72 atoms, with the crystal pulled and pushed by up to 0.8%. The wavevectors were chosen by the learned potential PET-OMat, which gives 7.5 × 10⁻⁶/K for the mean coefficient, on a structure that the potential relaxed and DFT didn't. In our tests on smaller cells such a set typically missed a denser one's mean coefficient by 1%, and one time in ten by 4%.", "At 300 K the mean linear coefficient is 6.9 × 10⁻⁶/K. The mean coefficient is 2.7 at 100 K, 5.5 at 200 K, 7.6 at 400 K, 8.0 at 500 K, 8.3 at 700 K, 8.6 at 1000 K and 8.6 at 1300 K, and averages 8.1 from 300 to 1000 K. The modes and the stiffness are kept as at 0 K, so a real crystal's coefficient usually rises further when hot.", "At 300 K the coefficient is the mean Grüneisen parameter, 1.30, times the heat capacity, 2.91 J/(K cm³), over three times the bulk modulus, 182.3 GPa by Reuss's bound, all at the volume that zero-point motion gives at 0 K. The first two multiply to the thermal pressure coefficient, by which the pressure rises at fixed volume: 3.77 MPa/K. The full quasi-harmonic approximation, which lets the crystal soften as it swells and here, as a simplification, takes each frequency as a straight line in the strain, gives 7.1 × 10⁻⁶/K, and in insulators tends to overshoot.", "The lowest third of the modes, at 181 cm⁻¹ on average and with 55% of their kinetic energy on V, have a Grüneisen parameter of 1.50, and add 3.2 × 10⁻⁶/K to the mean coefficient. For the middle third (358 cm⁻¹, 68% on O) those are 1.20 and 2.2, and for the highest (539 cm⁻¹, 87% on O) 1.11 and 1.5. In our test, a finer set of wavevectors typically moved such a parameter by under 0.1, but by up to 0.4, and a frequency by up to 6%. Modes with a negative Grüneisen parameter cancel 2% of what the rest adds.", "Zero-point motion changes the static crystal's volume by +0.64%, and warming to 300 K by a further +0.34%, which makes 11.01 Å³ per atom. That takes the bulk modulus from the static crystal's 187.1 GPa to 179.7. The heat capacity at 300 K is 19.2 J/(K·mol of atoms) at constant volume, and 19.4 at constant pressure.", "The calculated modes' frequencies follow, in cm⁻¹ at the volume of 0 K, with each one's Grüneisen parameter under an even pressure in brackets. At q = (1, 0, 1/2) ≡ (0, 1, 1/2): 2 × 98 (3.06), 2 × 101 (1.20), 2 × 110 (2.17), 2 × 116 (−0.68), 2 × 123 (3.89), 2 × 127 (−0.22), 2 × 145 (4.27), 2 × 157 (1.16), 2 × 173 (1.12), 2 × 179 (1.83), 2 × 199 (0.55), 2 × 218 (0.77), 2 × 227 (0.86), 2 × 242 (1.24), 2 × 244 (0.99), 2 × 264 (1.15), 2 × 266 (1.48), 2 × 270 (2.04), 2 × 273 (0.99), 2 × 278 (0.59), 2 × 305 (0.82), 2 × 313 (0.99), 2 × 321 (1.07), 2 × 324 (1.56), 2 × 356 (1.18), 2 × 362 (1.87), 2 × 365 (1.49), 2 × 367 (0.99), 2 × 374 (0.84), 2 × 374 (2.14), 2 × 377 (1.23), 2 × 395 (1.21), 2 × 407 (1.03), 2 × 409 (1.45), 2 × 420 (1.39), 2 × 422 (0.83), 2 × 444 (0.89), 2 × 454 (1.37), 2 × 454 (0.99), 2 × 464 (1.10), 2 × 477 (1.06), 2 × 488 (0.99), 2 × 503 (0.96), 2 × 507 (1.04), 2 × 519 (0.90), 2 × 535 (1.02), 2 × 535 (1.32), 2 × 559 (1.12), 2 × 569 (1.35), 2 × 585 (0.98), 2 × 606 (1.70), 2 × 608 (1.17), 2 × 671 (0.94), 2 × 723 (1.13). Here q is in the reciprocal axes of the conventional cell. After ≡ comes the shortest equivalent wavevector.", "In DFT the crystal is stable at the wavevectors that were calculated, near the volume that zero-point motion gives it, and hasn't been tested elsewhere. It is stable throughout the zone in the learned potential PET-OMat, on a structure that the potential relaxed and DFT didn't. Left out are defects, melting and other changes of phase, and any anharmonicity beyond the modes' shift with strain. The spins keep their order at 0 K, so what its loss does to the volume, which makes Invar and other magnets shrink, is left out too."], "on_the_method": {"caveats": ["The wavevectors were chosen by the learned potential PET-OMat, which gives 7.5 × 10⁻⁶/K for the mean coefficient, on a structure that the potential relaxed and DFT didn't. In our tests on smaller cells such a set typically missed a denser one's mean coefficient by 1%, and one time in ten by 4%.", "For the middle third (358 cm⁻¹, 68% on O) those are 1.20 and 2.2, and for the highest (539 cm⁻¹, 87% on O) 1.11 and 1.5. In our test, a finer set of wavevectors typically moved such a parameter by under 0.1, but by up to 0.4, and a frequency by up to 6%."]}}, "run_times": {"this_calculation": ["The learned potential PET-OMat, relaxation, and quasi-harmonic phonons in supercells (36-atom unit cell): 2.1 min on 16 vCPUs (Intel Xeon).", "r²SCAN+U single point, 70 runs (spin-polarised): from 29 s (36 atoms, 144 k-points) to 46 min (72 atoms, 72 k-points) on 16 vCPUs, summing to 7.1 h.", "Together these used 114 vCPU-hours."]}}